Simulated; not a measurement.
{"formula": "Ca2CuZn2P3", "space_group": "P6_3/mmc", "property": "point defect", "of": {"defect": "Zn on Cu's site"}, "method": {"name": "HSE06 supercell at one k-point, with the atoms held where r²SCAN left them after a search in PBEsol, and corrected for its size", "program": "VASP 6.6.1, with our DFT code for the band gap and the permittivities, our DFT code for the step to the valence-band top, and pydefect 0.10.1 for the correction", "known_error": "This sort of defect wasn't checked systematically, but donors' levels deeper than 0.1 eV were 0.3 eV from measured ones on average, and anion vacancies' 0.5 eV. Any check of this hybrid's levels against measurement, here or in the notes, used r²SCAN's step from the supercell's highest filled level to the valence-band top. None was repeated with the hybrid's own step, which is used here. That step is calculated in our DFT code, and is taken to be the same in VASP."}, "notes": ["Charges from +1 to −1 were calculated, in a supercell of 112 atoms whose images lie 10.6 Å apart. There, at one mean-value k-point, away from Γ, VASP relaxed ten defect structures with PBEsol, and then, with r²SCAN, the best at each charge that the defect held. A relaxation stops, often at its first step in the second functional, once it is predicted to gain under 4 meV more in the first or 8 meV in the second, and that gain is counted. One that runs out of steps may have up to 50 meV left. The size correction (after Kumagai and Oba) uses a static permittivity of 16 to 20 by axis.", "Only the nearest neighbours are listed, so longer bonds may be left out."], "caution": "Some of these results are doubtful; see the notes after them.", "values": {"host_band_gap_eV": 0.88, "stable_charges": [1, 0], "further_charges_may_be_stable": true, "transition_levels": [{"charges": "+1/0", "above_valence_band_eV": null, "below_conduction_band_eV": null}]}, "structure": {"cell": {"a": 4.015, "c": 21.465}, "sites": [["Ca", "4e", 0, 0, 0.1586], ["Cu", "2c", "1/3", "2/3", 0.25], ["Zn", "4f", "1/3", "2/3", 0.5424], ["P", "2d", "1/3", "2/3", 0.75], ["P", "4f", "1/3", "2/3", 0.0749]], "relaxed_in": "r²SCAN", "starting_structure": "a measured one from the Crystallography Open Database"}, "ground_state": {"method": "r²SCAN", "program": "our DFT code", "energy_above_hull_meV_per_atom": 0, "magnetic_order": "none"}, "notes_on_the_results": {"notes": ["VASP then ran HSE06 on two of the defect's structures and on the perfect cell, with the atoms held. Those are the states that were stable in r²SCAN or might become so, and the hybrid hasn't tested any other charge. The valence-band top is the perfect cell's highest level, moved by HSE06's own step from its k-point to the true top, and the gap of 0.9 eV is HSE06's by our DFT code. The step from the perfect cell's highest filled level to the valence-band top is 0.50 eV, by two HSE06 runs in our DFT code on r²SCAN's structures: the perfect supercell at its one k-point, and the crystal's own cell on a k-mesh. Having only one k-point shifts that level, usually downwards through the exact exchange, and counting the step from it cancels that error.", "A carrier is widely spread in the hybrid. In so small a cell its exchange with itself and the size correction then make its level too deep, so that isn't settled.", "As the Fermi level rises through the gap, the defect's charge goes from +1 to 0. (+1/0) isn't settled, and came out 0.70 eV above the valence-band top and 0.19 eV below the conduction-band bottom. No negative state was found to be stable in the gap.", "Counting from the valence-band top, the study from r²SCAN's energies, in the same gap, has (+1/0) at 0.76 eV.", "At a charge of +1, it has 3 P at 2.33 to 2.36 Å, where Cu had 3 P at 2.32 Å. At a charge of 0, with one unpaired electron, it has 3 P at 2.34 Å, where Cu had 3 P at 2.32 Å.", "At a charge of 0 a carrier has a wide orbital, which in so small a cell gains up to 0.06 eV too much by exchange with itself, so it may be bound that much less.", "At a charge of −1 the extra electrons spread widely from each of the search's usual starting structures that settled in PBEsol, whose conduction band lies too low. So four distorted starting structures were relaxed again at a k-point where that band lies 0.15 eV higher. None gave a settled structure with those electrons localised in the gap. A DX centre isn't ruled out.", "The remaining notes are on the crystal's structure and ground state.", "In r²SCAN, a gap as narrow as this crystal's is often half the real one, or less."]}, "run_times": {"this_property": ["Our DFT code, r²SCAN single point (16 atoms, 72 k-points): 12 s on 4 vCPUs (AMD EPYC).", "Our DFT code, HSE06 single point with band energies (16 atoms, 98 k-points, bands at 1 k-point): 2.2 min on 16 vCPUs (AMD EPYC).", "Our DFT code, r²SCAN single point with band energies (16 atoms, 98 k-points, bands at 4 k-points): 12 s on 4 vCPUs (AMD EPYC).", "Our DFT code, r²SCAN DFPT Γ-point phonons, permittivity and Born charges with their ground state (16 atoms, 162 k-points, further k-points of its own for the field's response): 1.8 min on 16 vCPUs (AMD EPYC).", "pydefect, finite-size charge corrections, 10 runs: 2 to 4 s each on 4 vCPUs, summing to 26 s.", "Our DFT code, HSE06 single point of the perfect supercell for the step to the valence-band top (112 atoms, 1 k-point): 2.0 min on 16 vCPUs (Intel Xeon).", "Our DFT code, HSE06 single point with band edges for the step to the valence-band top (16 atoms, 98 k-points): 67 s on 16 vCPUs (Intel Xeon).", "Its runs, timed or not, include those on the perfect crystal, and the semilocal search for the defect's structures."]}}